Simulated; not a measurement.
{"formula": "KAlSiO4", "space_group": "P31c", "property": "surface energy and band edges", "of": {"face": "(1 0 -1 1)", "terminations": ["O, with O at 0.43 Å and Si at 0.83 Å beneath it as cut", "O, with Al at 0.47 Å beneath it as cut"]}, "method": {"name": "r²SCAN on a slab", "program": "dft"}, "notes": ["The cut breaks 9.9 K–O (2.93 to 2.97 Å), 3.9 Al–O (1.74 Å) and 2.0 Si–O (1.62 Å) bonds per nm², for the two new faces together.", "The slab's two sides differ, so its energy and stress are their means, and any pair of numbers is in the order of the terminations.", "The slab is bare and stoichiometric. A learned potential (PET-OMat) chose its cut.", "The remaining notes are on the crystal's structure and ground state.", "The gap in r²SCAN is typically 20 to 30% too narrow, by our tests."], "caution": "Some of these results are doubtful; see the notes after them.", "values": {"mean_surface_energy_J_per_m2": null, "ionisation_energy_eV": null, "electron_affinity_eV": null}, "structure": {"cell": {"a": 5.147, "c": 8.774}, "sites": [["K", "2a", 0, 0, 0], ["Al", "2b", "1/3", "2/3", 0.1929], ["Si", "2b", "1/3", "2/3", 0.8107], ["O", "2b", "1/3", "2/3", 0.9951], ["O", "6c", 0.0149, 0.3909, 0.7526]], "relaxed_in": "r²SCAN", "starting_structure": "a measured one from the Crystallography Open Database", "slab": {"atoms": 70, "thickness_A": 19.9, "surface_cell": {"a": 5.15, "b": 10.17, "gamma": 75.3}}}, "ground_state": {"method": "r²SCAN", "program": "dft", "energy_above_hull_meV_per_atom": 0, "magnetic_order": "none"}, "notes_on_the_results": {"notes": ["As cut, the slab has an electric field inside, from a polar cut or from charge that passes between its sides, and it wasn't relaxed. Another termination of this face needn't have one. Such a field tilts a slab's levels, and makes its energy depend on its thickness. So its figures are unreliable, and none is given as a value."], "on_the_method": {"known_error": "None applies, since it gives no value."}}, "run_times": {"this_property": ["The learned potential PET-OMat, first guess at the structure, which DFT may not use (14 atoms): 11 s on 4 vCPUs (AMD EPYC).", "The learned potential PET-OMat, screening and relaxations of candidate slabs, 5 runs (at most 128 atoms): from 1.9 min (1 face) to 14 min (13 faces) on 16 vCPUs (AMD EPYC), summing to 34 min.", "r²SCAN single point, 20 runs: from 8 s (42 atoms, 16 k-points, cell with vacuum) to 7.6 min (140 atoms, 33 k-points, cell with vacuum) on 16 vCPUs (AMD EPYC), summing to 35 min.", "r²SCAN single point, 6 runs: from 7 s (14 atoms, 48 k-points) to 42 s (28 atoms, 56 k-points) on 4 vCPUs (AMD EPYC), summing to 1.8 min.", "r²SCAN relaxation in a fixed cell, 7 runs (cell with vacuum): from 21 s (42 atoms, 8 k-points, 5 steps) to 7.6 min (140 atoms, 14 k-points, 8 steps) on 16 vCPUs (AMD EPYC), summing to 14 min.", "r²SCAN single point with band energies, 2 runs (cell with vacuum): 79 s (70 atoms, 12 k-points, bands at 29 k-points) and 87 s (84 atoms, 9 k-points, bands at 16 k-points) on 16 vCPUs (AMD EPYC).", "r²SCAN single point with band energies (14 atoms, 48 k-points, bands at 1 k-point): 7 s on 4 vCPUs (AMD EPYC).", "HSE06 single point, 2 runs: 11 s (14 atoms, 48 k-points) and 58 s (56 atoms, 4 k-points, cell with vacuum) on 16 vCPUs (AMD EPYC).", "Together these used 23 vCPU-hours.", "These runs were for 6 cuts of its faces together."]}}